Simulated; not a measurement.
{"formula": "CsHgF3", "space_group": "Pm-3m", "property": "dielectric response", "method": {"name": "r²SCAN perturbation theory, at 0 K", "program": "dft", "known_error": "In our tests against measurements, in r²SCAN, electronic permittivities of main-group and closed-shell compounds were typically 4% too high (65 crystals), and static ones under 20 were 4% off (85, mostly measured at room temperature)."}, "notes": ["In our tests on crystals that have gaps under 1.5 eV and no Pb or Bi, the electronic permittivity was up to 40% off.", "The indices and the reflectance, at normal incidence, hold well below the gap and above the vibrations, and the polarisability is by Clausius and Mossotti's relation.", "Tensors have x along a and y in the plane of a and b, and a Born tensor is that of the atom at its site's listed position, with a row for each direction of the field.", "The listed frequencies are harmonic, at Γ and transverse, with each degenerate set given once. Stability away from Γ wasn't calculated.", "The values leave out spin–orbit coupling.", "The remaining notes are on the crystal's structure and ground state.", "The gap of a halide in r²SCAN is typically 25 to 35% too narrow, by our tests.", "With spin–orbit coupling a gap in r²SCAN is usually too narrow, so it needn't be nearer the real one than the gap without."], "values": {"static_permittivity": 11.8, "electronic_permittivity": 2.95, "ionic_permittivity": 8.83, "refractive_index": 1.72, "principal_refractive_indices": [1.718, 1.718, 1.718], "birefringence": 0.0, "reflectance_below_the_gap": 0.07, "electronic_polarisability_Å3_per_formula_unit": 9.08, "static_permittivity_tensor": [[11.8, 0, 0], [0, 11.8, 0], [0, 0, 11.8]], "electronic_permittivity_tensor": [[2.95, 0, 0], [0, 2.95, 0], [0, 0, 2.95]], "born_charges_e": [{"site": "Cs", "mean": 1.33}, {"site": "Hg", "mean": 2.7}, {"site": "F", "mean": -1.34, "tensor": [[-2.1, 0, 0], [0, -0.97, 0], [0, 0, -0.97]]}], "infrared_active_frequencies_cm-1": [64, 105, 353], "permittivity_that_each_adds": [0.65, 7.29, 0.89], "other_optical_frequencies_cm-1": [89], "highest_polar_longitudinal_frequency_cm-1": 412}, "structure": {"cell": {"a": 4.586}, "sites": [["Cs", "1a", 0, 0, 0], ["Hg", "1b", 0.5, 0.5, 0.5], ["F", "3c", 0, 0.5, 0.5]], "relaxed_in": "r²SCAN", "starting_structure": "a measured one from the Crystallography Open Database"}, "ground_state": {"method": "r²SCAN", "program": "dft", "energy_above_hull_meV_per_atom": 0, "magnetic_order": "none"}, "notes_on_the_results": {"notes": ["Of the 8.83 that the ions add to the mean permittivity, 7.29 comes from the vibration at 105 cm⁻¹ (kinetic energy 88% F) and 0.89 from that at 353 cm⁻¹ (94% F). The lowest vibration that adds 0.1 or more is at 64 cm⁻¹ (64% Cs and 33% Hg), and adds 0.65. The polar vibrations' mean frequency, weighted by what each adds and taken over inverse squares, is 103 cm⁻¹.", "The lowest optical vibration's kinetic energy is 64% Cs and 33% Hg, and the highest one's 94% F.", "The structure's symmetry forbids piezoelectricity."]}, "run_times": {"this_property": ["r²SCAN DFPT Γ-point phonons, permittivity and Born charges with their ground state (5 atoms, 5×5×5 k-mesh, further k-points of its own for the field's response): 33 s on 4 vCPUs (Intel Xeon)."]}}